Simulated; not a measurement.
{"material": "amorphous Ta₆₇Bi₂₁Al₆W₆ oxide", "nominal_atomic_percent": {"Al": 1.84, "Bi": 6.44, "O": 69.33, "Ta": 20.55, "W": 1.84}, "how_its_cells_were_made": "The learned potential PET-MAD-S 1.6 cooled 6 melts of about 98 atoms (starting temperature 3900 to 4300 K) at 87 to 94 K/ps, with its pressure corrected to DFT's, to 45% of their starting temperature, and then to 300 K in a few ps. VASP, in r²SCAN+rVV10 without spin, then relaxed each glass's atoms and volume at 0 K. Springs kept the hot anions from pairing. So fast a quench leaves more disorder than a real glass has, and the composition may really crystallise or unmix.", "cell": "Number 5 of 6. One cell's values scatter about the glass's.", "atoms_in_the_cell": {"Al": 1, "Bi": 7, "O": 68, "Ta": 20, "W": 2}, "structure": {"method": "A learned potential's quench, last relaxed in r²SCAN+rVV10 by our DFT code.", "cubic_cell_side_angstrom": 11.001, "positions_angstrom": {"Al": [[1.13, 2.41, 8.6]], "Bi": [[9.62, 8.29, 10.5], [7.05, 3.6, 8.54], [7.24, 8.88, 4.95], [9.18, 0.48, 7.98], [1.92, 2.51, 3.16], [4.69, 6.57, 6.02], [3.18, 7.65, 10.44]], "O": [[5.41, 10.39, 5.78], [2.34, 2.65, 5.35], [4.97, 3.92, 7.81], [6.46, 5.34, 4.47], [1.38, 6.28, 5.97], [0.04, 8.29, 6.41], [2.66, 7.36, 1.51], [8.76, 7.0, 5.77], [8.21, 9.61, 0.29], [1.15, 4.74, 8.06], [6.11, 2.04, 10.16], [4.99, 1.37, 1.62], [0.8, 7.27, 9.07], [7.31, 4.22, 0.08], [3.94, 0.8, 10.27], [0.34, 2.62, 7.03], [8.0, 10.7, 6.22], [9.64, 5.81, 8.69], [5.34, 7.76, 10.83], [10.12, 4.77, 0.27], [10.56, 10.07, 9.82], [3.18, 6.61, 8.0], [0.85, 6.29, 3.51], [4.51, 9.42, 1.92], [2.14, 9.49, 7.97], [2.35, 0.55, 1.49], [8.02, 1.76, 1.34], [2.13, 5.32, 10.22], [5.28, 1.2, 7.65], [7.16, 1.07, 4.08], [1.26, 0.88, 9.38], [5.32, 6.46, 1.98], [9.37, 5.77, 3.61], [9.59, 3.41, 2.17], [2.36, 8.65, 3.61], [2.62, 9.76, 10.86], [3.02, 0.69, 6.64], [7.44, 10.85, 8.92], [1.3, 4.04, 1.71], [3.04, 4.44, 6.58], [10.26, 5.06, 5.91], [4.63, 5.41, 9.91], [0.54, 3.87, 4.13], [4.77, 9.72, 8.54], [0.06, 6.74, 1.25], [8.73, 8.39, 8.51], [0.34, 9.43, 1.25], [7.72, 2.04, 7.09], [5.25, 8.07, 4.4], [7.1, 9.17, 2.77], [5.27, 2.43, 5.46], [8.88, 2.13, 9.7], [7.0, 6.15, 9.27], [5.75, 10.32, 0.05], [0.2, 3.29, 9.82], [5.06, 4.26, 1.08], [9.81, 1.0, 3.48], [10.89, 1.33, 0.68], [3.8, 3.51, 3.27], [8.62, 3.24, 4.65], [6.49, 7.63, 6.88], [6.64, 3.4, 2.79], [3.81, 6.04, 3.91], [3.32, 8.35, 6.17], [10.51, 8.36, 3.78], [2.85, 2.81, 8.52], [7.7, 4.98, 6.89], [7.54, 7.07, 0.73]], "Ta": [[9.8, 2.76, 0.17], [1.03, 4.09, 6.03], [3.94, 7.8, 3.01], [6.71, 8.82, 1.03], [0.2, 5.34, 9.64], [10.86, 5.03, 2.27], [5.12, 4.74, 3.04], [7.99, 6.85, 7.83], [10.71, 6.89, 5.09], [3.81, 2.54, 6.66], [8.28, 5.05, 5.05], [0.93, 10.85, 10.87], [6.55, 0.98, 5.94], [0.85, 8.08, 2.45], [6.09, 5.89, 0.08], [3.25, 4.79, 8.67], [6.32, 2.76, 0.94], [1.59, 7.79, 7.4], [3.8, 10.04, 6.99], [5.72, 0.26, 9.34]], "W": [[8.5, 2.04, 3.22], [3.96, 0.02, 0.89]]}}, "density": {"method": "The volume that VASP's r²SCAN+rVV10 gave after the learned potential's quench.", "known_error": "It was 4% from the measured density (root mean square) in 45 oxide glasses and dense films.", "g_per_cm3": 8.19}, "thermal_conductivity": {"method": "Calculated by the harmonic theory of Allen and Feldman, in r²SCAN+rVV10 without spin, by our plane-wave PAW DFT code. That relaxed the cell's atoms again at its volume, to 0.003 eV/Å, and found its force constants by perturbation theory, at 500 eV and Γ. They were interpolated to 4×4×4 wavevectors, with the long-ranged forces of the Born charges. A mode's diffusivity sums its couplings to the others by the heat flux, and we gave that sum's delta function a Gaussian's standard deviation of 1.1 meV, which is four spacings of the lower half of the modes. The modes have Bose–Einstein statistics, and the structure is frozen at every temperature. Anharmonicity, the long free paths of sound waves, any electrons' heat and a film's interfaces are left out.", "known_error": "It usually reads low, and it failed its check on films. For about 55 bulk oxide glasses at room temperature, it gave a median 0.8 of the measured value, and 0.65 to 1.1 for eight in ten. About a quarter of those were measured as diffusivities, which we multiplied by our own heat capacities. For 19 oxide and nitride films the median was 0.8 too, but that range was 0.5 to 1.6, and it predicted the changes between one laboratory's films no better than assuming none. In–Zn and In–Ga–Zn oxides read 0.45 to 0.75, and no oxide of Hf or Zr could be checked. Other temperatures are nearly unchecked, and the cold values can be much lower still, as Si₃N₄'s was at 100 K.", "at_300_k_w_per_m_k": 0.652, "along_x_y_and_z_at_300_k_w_per_m_k": [0.646, 0.631, 0.68], "by_temperature_w_per_m_k": {"100 K": 0.315, "150 K": 0.435, "200 K": 0.529, "250 K": 0.6, "300 K": 0.652, "400 K": 0.72, "500 K": 0.758, "600 K": 0.782}}, "dielectric_response": {"method": "Perturbation theory in r²SCAN+rVV10 by our DFT code, on a shifted 2×2×2 mesh, with the ions' part from the harmonic modes at Γ. One soft mode can dominate that part in a cell.", "known_error": "These weren't themselves checked against measurements. In 356 oxide cells both constants were a median 2% above those of a method in VASP, whose static constant erred by about 25% against measured oxides. That one was 1.6 to 1.8 times too high for five of nine films with much La or Zr, and only 0.4 to 0.6 of the four highest measured constants, those of Nb₂O₅, SrTa₂O₆, LaLuO₃ and a bismuth borate.", "electronic_dielectric_constant": 4.71, "static_dielectric_constant": 23.9, "mean_born_charges_e": {"Al": 3.24, "Bi": 4.59, "O": -2.49, "Ta": 6.07, "W": 6.43}}, "run_times": ["r²SCAN+rVV10 relaxation, perturbation theory with a field and Allen–Feldman sums in our DFT code (98 atoms): 825 s on 16 vCPUs (Intel Xeon)."]}